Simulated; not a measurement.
{"formula": "MgZn2Te3", "space_group": "Cc", "property": "point defect", "of": {"defect": "interstitial H"}, "method": {"name": "HSE06 supercell at one k-point, with the atoms held where r²SCAN+rVV10 left them after a search in PBEsol, and corrected for its size", "program": "VASP 6.6.1, with our DFT code for the band gap and the permittivities, and pydefect 0.10.1 for the correction", "known_error": "Hydrogen's levels were 0.09 eV from measured ones on average in eight semiconductors."}, "notes": ["Charges from +1 to −1 were calculated, in a supercell of 48 atoms whose images lie 11.6 Å apart. There, at one mean-value k-point, away from Γ, VASP relaxed eleven defect structures with PBEsol, and then, with r²SCAN+rVV10, the best at each charge that the defect held. A relaxation stops, often at its first step in the second functional, once it is predicted to gain under 4 meV more in the first or 8 meV in the second, and that gain is counted. One that runs out of steps may have up to 50 meV left. The size correction (after Kumagai and Oba) uses a static permittivity of 9.2 to 9.3 by axis.", "Only its likeliest places were calculated, so a lower one may have been missed. Only the nearest neighbours are listed, so longer bonds may be left out.", "The remaining notes are on the crystal's structure and ground state.", "The gap in r²SCAN+rVV10 is typically 20 to 30% too narrow, by our tests.", "With spin–orbit coupling a gap in r²SCAN+rVV10 is usually too narrow, so it needn't be nearer the real one than the gap without."], "caution": "Some of these results are doubtful; see the notes after them.", "values": {"host_band_gap_eV": 2.59, "stable_charges": [1, -1], "transition_levels": [{"charges": "+1/-1", "above_valence_band_eV": 1.15, "below_conduction_band_eV": 1.44}]}, "structure": {"cell": {"a": 7.594, "b": 13.187, "c": 7.57, "beta": 109.24}, "sites": [["Mg", "4a", 0, 0.0854, 0], ["Zn", "4a", 0.0005, 0.2537, 0.4993], ["Zn", "4a", 0.0011, 0.417, -0.0005], ["Te", "4a", 0.3681, 0.4094, 0.1139], ["Te", "4a", 0.3702, 0.2424, 0.6284], ["Te", "4a", 0.3875, 0.082, 0.1295]], "relaxed_in": "r²SCAN+rVV10", "starting_structure": "a calculated one from the Alexandria database"}, "ground_state": {"method": "r²SCAN+rVV10", "program": "our DFT code", "energy_above_hull_meV_per_atom": 15, "magnetic_order": "none"}, "notes_on_the_results": {"notes": ["VASP then ran HSE06 on three of the defect's structures and on the perfect cell, with the atoms held. Those are the states that were stable in r²SCAN or might become so, and the hybrid hasn't tested any other charge. The valence-band top is the perfect cell's highest level, moved by r²SCAN's step from its k-point to the true top, and the gap of 2.6 eV is HSE06's by our DFT code. These values leave out spin–orbit coupling, which narrows the ground state's gap by 0.25 eV.", "As the Fermi level rises through the gap, the defect's charge goes from +1 to −1. (+1/−1) lies 1.15 eV above the valence-band top and 1.44 eV below the conduction-band bottom. It takes more than one electron at once (negative U), and there the charge 0 lies 0.60 eV higher.", "Counting from the valence-band top, the study from r²SCAN+rVV10's energies, in the same gap, has (+1/−1) at 1.05 eV.", "At a charge of +1, it has 1 Te at 1.70 Å. At a charge of −1, it has 1 Zn at 1.68 Å and 2 Mg at 2.15 to 2.22 Å, and one Zn atom has moved 1.2 Å towards it.", "HSE06 often makes so wide a gap too narrow, by a few tenths of an eV or, in the widest, by over 2 eV, so levels may lie further from one edge or both than is given, and one just inside the true gap may be missed."]}, "run_times": {"this_property": ["Our DFT code, r²SCAN single point, 2 runs (12 atoms): 14 s (3×3×3 k-mesh) and 23 s (5×5×5 k-mesh) on 4 vCPUs.", "Our DFT code, r²SCAN single point with band energies, 3 runs (12 atoms): from 13 s (3×3×3 k-mesh, bands at 5 k-points) to 76 s (4×4×4 k-mesh, bands at 4 k-points) on 4 vCPUs, summing to 1.9 min.", "Our DFT code, HSE06 single point with band energies (12 atoms, 3×3×3 k-mesh, bands at 3 k-points): 2.2 min on 16 vCPUs (AMD EPYC).", "Our DFT code, r²SCAN DFPT Γ-point phonons, permittivity and Born charges with their ground state (12 atoms, 36 k-points, 6×6×6 k-mesh for the density and further k-points of its own for the field's response): 9 s on one H100 GPU.", "pydefect, finite-size charge corrections, 13 runs: 2 to 3 s each on 4 vCPUs, summing to 28 s.", "Its runs, timed or not, include those on the perfect crystal, and the semilocal search for the defect's structures."]}}